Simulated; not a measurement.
{"formula": "Ca7NbSi2N9", "space_group": "P2_1/m", "property": "Seebeck coefficient against doping and temperature", "of": {"carriers": "electrons"}, "method": {"name": "Boltzmann equation at a constant relaxation time, on HSE06's bands with spin–orbit coupling, as our own script fitted them to its levels and r²SCAN's", "program": "The DFT code and BoltzTraP2 26.3.1", "known_error": "In our only tests with gaps over 1 eV in r²SCAN, on three oxides and TiCoSb, whose gaps reach 2.2 eV, it fell short of all 14 measured coefficients, typically by a third. Our checks add no k-points between the lines that a note describes, so a value can occasionally be off by several times what they show, above all where many bands cross near an edge, as in a supercell."}, "notes": ["Each mass is that of one parabolic band with as many electrons and the same conductivity or Seebeck coefficient.", "The values without an axis are for grains of all orientations side by side. In so low a symmetry the axes are the conductivity's principal ones, which are found anew at each doping and temperature.", "While one sign of carrier conducts, the coefficient depends on how the relaxation time changes with energy, and not on its length. The second set of values has scattering in proportion to the density of states, which in doped crystals missed measurements by more, nearly always falling short, and sometimes had the wrong sign.", "The highest power factor is sought among the dopings of 10¹⁷ to 10²¹ per cm³ that give the coefficient the carriers' own sign, and leave the Fermi level within 0.5 eV of the gap.", "Doping only moves the Fermi level in the static crystal's bands, which is crude at 10²¹ per cm³. Phonon drag and polarons are left out, and whether the crystal can be so doped or so heated isn't calculated.", "The remaining notes are on the crystal's structure and ground state.", "The gap in r²SCAN is typically 20 to 30% too narrow, by our tests."], "values": {"net_doping_per_cm3": [1e+18, 1e+19, 1e+20, 1e+21], "seebeck_coefficient_microvolt_per_K": {"300 K": [-472, -277, -111, -17], "600 K": [-564, -366, -180, -39], "900 K": [-614, -416, -223, -64]}, "seebeck_coefficient_with_scattering_by_density_of_states_microvolt_per_K": {"300 K": [-423, -230, -72, 2], "600 K": [-510, -313, -131, 5], "900 K": [-559, -362, -170, -6]}, "seebeck_coefficient_by_axis_microvolt_per_K": {"best conducting": {"300 K": [-473, -278, -112, -20], "600 K": [-566, -369, -182, -42], "900 K": [-617, -419, -226, -64]}, "second": {"300 K": [-472, -277, -110, -15], "600 K": [-560, -363, -175, -34], "900 K": [-608, -410, -217, -65]}, "third": {"300 K": [-467, -272, -104, 1], "600 K": [-557, -360, -174, -24], "900 K": [-610, -412, -220, -64]}}, "conductivity_over_relaxation_time_1e18_per_ohm_m_s": {"300 K": [0.039, 0.39, 3.7, 24], "600 K": [0.036, 0.36, 3.5, 22], "900 K": [0.032, 0.32, 3.1, 20]}, "conductivity_over_relaxation_time_by_axis_1e18_per_ohm_m_s": {"best conducting": {"300 K": [0.072, 0.72, 6.9, 47], "600 K": [0.068, 0.67, 6.5, 44], "900 K": [0.061, 0.61, 5.9, 39]}, "second": {"300 K": [0.032, 0.31, 3.0, 17], "600 K": [0.029, 0.29, 2.8, 16], "900 K": [0.025, 0.25, 2.4, 14]}, "third": {"300 K": [0.014, 0.14, 1.3, 6.5], "600 K": [0.013, 0.13, 1.2, 6.3], "900 K": [0.011, 0.11, 1.0, 6.0]}}, "fermi_level_above_the_conduction_band_bottom_eV": {"300 K": [-0.08, -0.01, 0.08, 0.35], "600 K": [-0.21, -0.09, 0.05, 0.34], "900 K": [-0.37, -0.19, 0.01, 0.31]}, "conductivity_mass_in_electron_masses": {"300 K": [0.72, 0.72, 0.76, 1.2], "600 K": [0.77, 0.78, 0.81, 1.3], "900 K": [0.87, 0.87, 0.91, 1.4]}, "seebeck_mass_in_electron_masses": {"300 K": [0.85, 0.85, 0.88, 0.56], "600 K": [0.86, 0.86, 0.86, 0.65], "900 K": [0.85, 0.85, 0.84, 0.73]}, "highest_power_factor_over_relaxation_time_1e10_W_per_m_K2_s": {"300 K": 4.6, "600 K": 12, "900 K": 17}, "doping_at_that_power_factor_per_cm3": {"300 K": 8e+19, "600 K": 1e+20, "900 K": 2e+20}, "seebeck_coefficient_at_that_power_factor_microvolt_per_K": {"300 K": -126, "600 K": -152, "900 K": -169}, "gap_of_these_bands_eV": 3.16}, "structure": {"cell": {"a": 6.022, "b": 9.885, "c": 8.964, "beta": 92}, "sites": [["Ca", "2e", 0.0902, 0.25, 0.1987], ["Ca", "4f", 0.0691, 0.5781, 0.1691], ["Ca", "4f", 0.2488, 0.078, 0.5049], ["Ca", "4f", 0.4321, 0.5558, 0.8336], ["Nb", "2e", 0.7204, 0.25, 0.438], ["Si", "2e", 0.324, 0.25, 0.938], ["Si", "2e", 0.5411, 0.25, 0.7223], ["N", "2e", 0.2467, 0.25, 0.7412], ["N", "2e", 0.4431, 0.25, 0.3332], ["N", "2e", 0.62, 0.25, 0.9158], ["N", "4f", 0.1155, 0.5986, 0.6575], ["N", "4f", 0.2327, 0.1007, 0.0181], ["N", "4f", 0.3664, 0.6098, 0.3695]], "relaxed_in": "r²SCAN", "starting_structure": "a calculated one from the Materials Project"}, "ground_state": {"method": "r²SCAN", "program": "dft", "energy_above_hull_meV_per_atom": 0, "magnetic_order": "none"}, "notes_on_the_results": {"notes": ["The bands are r²SCAN's, corrected by a fit to HSE06's own levels at 36 k-points. Near the edges the fit misses a point that is left out of it by about 4 meV, on average.", "The bands have a gap of 3.16 eV, against a gap of 2.41 eV in r²SCAN with spin–orbit coupling.", "Within 0.3 eV of their bottom, the conduction bands have minima at Γ (one valley).", "The sums count the calculated bands' states within 1.2 eV of the band edges, with BoltzTraP2's limit on the Fermi function's argument (fd._FD_XMAX) set to 60. For the second set, our script finds the mean squared velocity at each energy in bins of 0.005 meV, on up to eight randomly shifted k-meshes.", "BoltzTraP2 interpolated the bands from 737 k-points that symmetry leaves distinct, and misses further points near the edges by about 1 meV. The crystal's lattice planes lie up to 9.9 Å apart, so each k-point near a band edge was put on a line of 12 across the zone, at right angles to those planes. As a check, the sums were repeated with lines of half as many, and with a Fourier series that is smoother from one line to the next, each time with other random shifts. That changes the given tables of Seebeck coefficients and conductivities by 2% or less, with a coefficient's size taken as at least 86 μV/K and at most 500."]}, "run_times": {"this_property": ["r²SCAN+SOC single point with band energies, 10 runs (38 atoms, 24 k-points): from 21 s (bands at 5 k-points) to 1.8 min (bands at 47 k-points) on 16 vCPUs (AMD EPYC), summing to 12 min.", "Gaussian-process model of a hybrid's correction to the bands, 3 runs: 2 to 3 s each on 4 vCPUs (AMD EPYC), summing to 7 s.", "HSE06+SOC single point with band energies, 5 runs (38 atoms, 12 k-points, bands at 6 k-points, light settings): 5.6 to 7.2 min each on 8 vCPUs (AMD EPYC), summing to 32 min.", "r²SCAN+SOC single point with band energies, 9 runs (38 atoms, 24 k-points): from 84 s (bands at 53 k-points) to 5.2 min (bands at 52 k-points) on 16 vCPUs (Intel Xeon), summing to 26 min.", "BoltzTraP2, band interpolation and Boltzmann transport, 3 runs (38 atoms, 24 bands): from 18 s (737 irreducible k-points) to 21 s (617 irreducible k-points) on 4 vCPUs (AMD EPYC), summing to 57 s.", "BoltzTraP2, band interpolation and search for valleys (38 atoms, 24 bands, 268 irreducible k-points): 3 s on 4 vCPUs (AMD EPYC).", "Together these used 14 vCPU-hours."]}}